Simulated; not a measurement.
{"formula": "MgZnSe2", "space_group": "P-4m2", "property": "a dopant's or impurity's charge states, levels and formation energy", "of": {"defect": "Ni on Zn's site"}, "series": ["Guests on Zn's site in MgZnSe2 (P-4m2)", "Ni on Zn's site in different crystals"], "results": {"r²SCAN+rVV10": {"method": {"name": "r²SCAN+rVV10 supercell at one k-point, searched from several starting structures in PBEsol, corrected for its size, and set against HSE06's band edges, with the energies of the states that are stable or nearly so from a larger supercell of 96 atoms", "program": "VASP 6.6.1 for the supercells and the alignment of the band edges, and our DFT code for the host's permittivities, gap in HSE06 and competing phases, with our own scripts for the search, the relaxations and the size correction", "known_error": "As it's run here, against 45 measured levels of 3d metals on a site (19 in Si or Ge), this method was 0.21 eV off on average, or 17% of the gap (101% at worst), and mostly too high, where guessing mid-gap is 24% off. Any that it didn't find in the gap (8) count as at its edge. That missed our pass mark, since it often mistook the change from one guest to another. As it's run here, 30 levels of 3d metals were 0.19 eV from measured ones on average, or 22% of their mean depth, and mostly too high. Any that it didn't find in the gap (1) count as at its edge. The tests of the method as it's run here weren't blind: the calculation, and our rules for which values count, were refined after results on those cases had been seen, though nothing was fitted to them. With earlier builds and no larger supercell, a blind test passed our mark on 28 levels of Ti to Cu, nearly all in tetrahedral semiconductors, whose depths were 0.18 eV from measured ones on average (21% of the mean depth), though both in gaps of over 3.5 eV were 0.8 eV too high. Formation energies were checked only for 8 interstitial 3d metals in Si, and were 0.43 eV (16%) from measured ones on average, and mostly too low.", "formation_energies": "They are VASP's, all lowered by 0.03 eV, which is our DFT code's difference from it on single points at a charge of 0, each with its own elements. That is because VASP's PAW files here are lighter."}, "values": {"host_band_gap_in_HSE06_eV": 2.94, "stable_charges": [1, 0, -1], "further_charges_may_be_stable": true, "transition_levels": [{"charges": "+1/0", "above_valence_band_eV": 0.42, "below_conduction_band_eV": 2.52}, {"charges": "0/-1", "above_valence_band_eV": 2.29, "below_conduction_band_eV": 0.65}], "formation_energy_with_fermi_level_at_valence_band_top_eV": {"+1": 0.2, "0": 0.62, "-1": 2.91, "-2": 6.76}, "formation_energy_with_fermi_level_in_mid_gap_eV": 0.62, "growth_for_these_energies": {"favours_the_defect": "most", "chemical_potentials_from_elements_at_0_K_eV": {"Ni": 0.0, "Zn": -0.91}, "in_equilibrium_with": ["the phases into which the crystal would decompose, in its place", "solid NiSe from the Materials Project", "solid ZnSe from the Materials Project"]}, "unpaired_electrons": {"+1": 3, "0": 2, "-1": 1}, "capture_of_a_carrier": {"charge_before": -1, "captures": "hole", "zero_phonon_line_eV": 2.29, "relaxation_energy_eV": 0.23, "mean_phonon_energy_meV": 32, "huang_rhys_factor": 7.1, "classical_barrier_to_nonradiative_capture_eV": 4.62, "emission_peak_if_radiative_eV": 2.06, "emission_width_at_300_K_eV": 0.27}}, "bader_charges": {"method": "Bader's partition of r²SCAN+rVV10's density in our DFT code, on VASP's structures and spins, in units of e. They are usually much smaller than formal charges.", "by_the_cell's_charge": {"+1": {"guest": 0.74, "atom_that_it_replaces": 0.85, "nearest_neighbours": [{"element": "Se", "count": 4, "mean_charge": -1.09, "in_the_perfect_crystal": -1.25}]}, "0": {"guest": 0.75, "atom_that_it_replaces": 0.85, "nearest_neighbours": [{"element": "Se", "count": 4, "mean_charge": -1.22, "in_the_perfect_crystal": -1.25}]}, "−1": {"guest": 0.45, "atom_that_it_replaces": 0.85, "nearest_neighbours": [{"element": "Se", "count": 4, "mean_charge": -1.29, "in_the_perfect_crystal": -1.25}]}}}, "second_code": {"method": "Our DFT code repeated the stable states in r²SCAN+rVV10 as single points on VASP's structures and spins, with its own PAW files and its own energies of the elements. It then searched each for a lower electronic state, with the spin free and the atoms held. The structures, the band edges, any change in a larger supercell and any hydrogen-like estimate are taken from the first calculation, so those aren't checked.", "levels_above_valence_band": {"(+1/0)": {"VASP_eV": 0.42, "dft_eV": 0.41, "difference_as_percent_of_the_gap": -0.4}, "(0/−1)": {"VASP_eV": 2.29, "dft_eV": 2.31, "difference_as_percent_of_the_gap": 0.7}}, "formation_energy_from_the_elements_in_mid_gap": {"VASP_eV": 1.56, "dft_eV": 1.53, "difference_as_percent": -1.5}, "search_by_charge": {"+1": "It found no state more than 0.05 eV lower.", "0": "It found no state more than 0.05 eV lower.", "−1": "It found no state more than 0.05 eV lower."}}}, "HSE06": {"method": {"name": "HSE06 supercell at one k-point, with the atoms relaxed from where r²SCAN+rVV10 left them after a search in PBEsol, and corrected for its size, with r²SCAN+rVV10's changes of energy in a larger supercell of 96 atoms", "program": "Our DFT code, after the semilocal runs in VASP 6.6.1, with our own scripts for the search, the relaxations and the size correction", "known_error": "As it's run here, against 45 measured levels of 3d metals on a site (19 in Si or Ge), this method was 0.18 eV off on average, or 16% of the gap (101% at worst), where guessing mid-gap is 24% off. Any that it didn't find in the gap (7) count as at its edge. That missed our pass mark, since it often mistook the change from one guest to another. As it's run here, 30 levels of 3d metals were 0.18 eV from measured ones on average, or 21% of their mean depth. Any that it didn't find in the gap (5) count as at its edge. The tests of the method as it's run here weren't blind: the calculation, and our rules for which values count, were refined after results on those cases had been seen, though nothing was fitted to them."}, "values": {"host_band_gap_eV": 2.94, "stable_charges": [0, -1], "transition_levels": [{"charges": "0/-1", "above_valence_band_eV": 2.24, "below_conduction_band_eV": 0.7}], "capture_of_a_carrier": {"charge_before": -1, "captures": "hole", "zero_phonon_line_eV": 2.24, "relaxation_energy_eV": 0.25, "mean_phonon_energy_meV": 33, "huang_rhys_factor": 7.6, "classical_barrier_to_nonradiative_capture_eV": 4.01, "emission_peak_if_radiative_eV": 1.99, "emission_width_at_300_K_eV": 0.28}}}, "DD-RSH-CAM": {"method": {"name": "DD-RSH-CAM supercell at one k-point, with the atoms relaxed from where r²SCAN+rVV10 left them after a search in PBEsol, and corrected for its size, with r²SCAN+rVV10's changes of energy in a larger supercell of 96 atoms", "program": "Our DFT code, after the semilocal runs in VASP 6.6.1, with our own scripts for the search, the relaxations and the size correction", "known_error": "As it's run here, against 42 measured levels of 3d metals on a site (19 in Si or Ge), this method was 0.23 eV off on average, or 19% of the gap (89% at worst), where guessing mid-gap is 24% off. Any that it didn't find in the gap (7) count as at its edge. That missed our pass mark, since it often mistook the change from one guest to another. It gave no value for 3 more. As it's run here, 27 levels of 3d metals were 0.44 eV from measured ones on average, or 51% of their mean depth. We count that as a miss. Any that it didn't find in the gap (7) count as at its edge. It gave no value for 3 more, which may be the harder ones. The tests of the method as it's run here weren't blind: the calculation, and our rules for which values count, were refined after results on those cases had been seen, though nothing was fitted to them."}, "values": {"host_band_gap_eV": 3.75, "stable_charges": [0], "transition_levels": []}}}, "agreement": "The functionals r²SCAN+rVV10, HSE06 and DD-RSH-CAM disagree on whether this defect can turn positive (a donor level) or negative (an acceptor level): in r²SCAN+rVV10 it is stable at a charge of +1, 0 and −1; in HSE06 at 0 and −1; in DD-RSH-CAM at 0. A level counts here however deep it is, and needn't dope the crystal. Further charges may be stable in r²SCAN+rVV10. The one level that can be compared is (0/−1): r²SCAN+rVV10 and HSE06 put it 78% and 76% of the way up their gaps, and differ by 2% of the gap. These results aren't independent: the hybrids start from r²SCAN+rVV10's structures and spins, or from each other's, and try no other charge, and r²SCAN+rVV10 takes HSE06's band edges.", "formation_energy_from_the_elements_in_mid_gap": {"about": "The guest comes from its element at 0 K, and any atom that it replaces returns to its own, so no compound limits their chemical potentials. The Fermi level is in the middle of HSE06's gap, and each method has its own lowest charge there. The elements have r²SCAN's structures and magnetic orders in each method, but for weak moments and moves worth under 0.05 eV, and any change that r²SCAN found in a larger supercell is added in each. Unless it's noted otherwise, the r²SCAN and rev-vdW-DF2 values are VASP's, shifted by our DFT code's difference from it on single points in r²SCAN. The HSE06 value comes from the same code and supercells as its levels, with no dispersion forces. The rev-vdW-DF2 value comes from single points in VASP on r²SCAN's structures and spins, at each charge within 0.5 eV of the lowest in r²SCAN. HSE06's and rev-vdW-DF2's formation energies haven't been checked against measurements. HSE06's value rests on elemental Ni, and a hybrid is poorly suited to a magnetic metal.", "r²SCAN+rVV10": {"program": "VASP, shifted towards our DFT code", "charge": 0, "energy_eV": 1.53}, "HSE06": {"program": "our DFT code", "charge": 0, "energy_eV": 0.82, "by_charge_with_fermi_level_at_valence_band_top_eV": {"0": 0.82, "−1": 3.06}}, "rev-vdW-DF2": {"program": "VASP, shifted towards our DFT code", "charge": 0, "energy_eV": 1.89}, "agreement": {"on_the_sign": "they agree", "spread_eV": 1.07, "spread_as_percent_of_the_mean_size": 76}}, "explaining_quantities": {"about": "These are for the first supercell, and the charges that came out stable, except those whose energy is only an estimate. Each functional relaxes from the last one's structure, and stops once it's predicted to gain under 8 meV more (16 in r²SCAN, after its first step), so distances may be a few hundredths of an Å off its own minimum, or still the last one's. One k-point can split bonds that should be equal, by as much as 6% for a soft centre in a narrow gap, and so a splitting of that size doesn't show a real distortion. A guest's move off its site may be false too. Orbitals are Kohn–Sham ones at the supercell's one k-point, which misses the band edges, and count from that functional's own valence-band top with no correction for the cell's charge, so they aren't transition levels. The nearest atoms needn't all be bonded.", "host_band_edges_on_r²SCAN+rVV10's_structure_with_the_mean_potentials_aligned": {"r²SCAN+rVV10": {"valence_band_top_eV": 0.0, "conduction_band_bottom_eV": 2.42}, "HSE06": {"valence_band_top_eV": -0.35, "conduction_band_bottom_eV": 2.6}}, "host_static_permittivity_in_r²SCAN_principal_values": [7.8, 8.1, 8.1], "r²SCAN+rVV10": {"moments_and_shares": "within VASP's atomic spheres", "nearest_atoms_of_the_replaced_atom_Å": {"Se": [2.47, 2.47, 2.47, 2.47]}, "by_charge": {"+1": {"nearest_atoms_Å": {"Se": [2.37, 2.37, 2.38, 2.38]}, "guest_off_its_site_Å": 0.01, "largest_move_of_a_host_atom_Å": 0.11, "the_cell's_moment_μB": 3, "moment_on_the_guest_μB": 1.52, "highest_filled_orbital": {"eV": -0.26, "percent_on_the_guest": 1}, "lowest_empty_orbital": {"eV": 0.48, "percent_on_the_guest": 61}}, "0": {"nearest_atoms_Å": {"Se": [2.41, 2.41, 2.45, 2.45]}, "guest_off_its_site_Å": 0.15, "largest_move_of_a_host_atom_Å": 0.11, "the_cell's_moment_μB": 2, "moment_on_the_guest_μB": 1.47, "highest_filled_orbital": {"eV": 0.16, "percent_on_the_guest": 44}, "lowest_empty_orbital": {"eV": 1.39, "percent_on_the_guest": 81}}, "-1": {"nearest_atoms_Å": {"Se": [2.4, 2.41, 2.45, 2.45]}, "guest_off_its_site_Å": 0.09, "largest_move_of_a_host_atom_Å": 0.08, "the_cell's_moment_μB": 1, "moment_on_the_guest_μB": 0.92, "highest_filled_orbital": {"eV": 2.23, "percent_on_the_guest": 89}, "lowest_empty_orbital": {"eV": 2.9, "percent_on_the_guest": 90}}}}, "HSE06": {"moments_and_shares": "Hirshfeld's and Voronoi's, in our DFT code", "nearest_atoms_of_the_replaced_atom_Å": {"Se": [2.47, 2.47, 2.47, 2.47]}, "by_charge": {"0": {"nearest_atoms_Å": {"Se": [2.43, 2.43, 2.45, 2.45]}, "guest_off_its_site_Å": 0.13, "largest_move_of_a_host_atom_Å": 0.09, "the_cell's_moment_μB": 2, "moment_on_the_guest_μB": 1.65, "highest_filled_orbital": {"eV": -0.13, "percent_on_the_guest": 8}, "lowest_empty_orbital": {"eV": 2.57, "percent_on_the_guest": 74}}, "-1": {"nearest_atoms_Å": {"Se": [2.43, 2.43, 2.46, 2.47]}, "guest_off_its_site_Å": 0.07, "largest_move_of_a_host_atom_Å": 0.07, "the_cell's_moment_μB": 1, "moment_on_the_guest_μB": 0.95, "highest_filled_orbital": {"eV": 1.54, "percent_on_the_guest": 71}, "lowest_empty_orbital": {"eV": 4.07, "percent_on_the_guest": 1}}}}, "DD-RSH-CAM": {"moments_and_shares": "Hirshfeld's and Voronoi's, in our DFT code", "nearest_atoms_of_the_replaced_atom_Å": {"Se": [2.48, 2.48, 2.48, 2.48]}, "by_charge": {"0": {"nearest_atoms_Å": {"Se": [2.48, 2.49, 2.5, 2.5]}, "guest_off_its_site_Å": 0.1, "largest_move_of_a_host_atom_Å": 0.08, "the_cell's_moment_μB": 2, "moment_on_the_guest_μB": 1.89, "highest_filled_orbital": {"eV": -0.24, "percent_on_the_guest": 2}, "lowest_empty_orbital": {"eV": 4.78, "percent_on_the_guest": 7}}}}}, "structure": {"host": {"relaxed_in": "r²SCAN+rVV10", "relaxed_by": "our DFT code", "cell": {"a": 4.081, "c": 5.816}, "sites": [["Mg", "1a", 0, 0, 0], ["Zn", "1c", 0.5, 0.5, 0.5], ["Se", "2g", 0, 0.5, 0.2628]], "starting_structure": "an ordered model of a disordered alloy, made by putting other elements into a structure from the Materials Project or the Crystallography Open Database and relaxing it with the learned potential PET-OMat"}, "defect_in_r²SCAN+rVV10": {"supercell_vectors_Å": [[-4.081, -8.161, -5.816], [4.081, -8.161, 5.816], [-8.161, 4.081, 5.816]], "the_16_nearest_atoms_from_the_guest_by_charge_Å": {"+1": [["Se", 1.98, 0.0, -1.3], ["Se", -1.98, 0.01, -1.31], ["Se", -0.01, -1.99, 1.3], ["Se", 0.0, 1.99, 1.3], ["Mg", 2.06, 2.01, 2.9], ["Mg", 2.05, -2.02, 2.9], ["Mg", -2.05, 2.01, 2.91], ["Mg", 2.04, -2.05, -2.89], ["Mg", -2.02, -2.05, -2.91], ["Mg", 2.04, 2.06, -2.89], ["Mg", -2.02, 2.06, -2.91], ["Mg", -2.06, -2.03, 2.91], ["Zn", -4.1, 0.0, 0.05], ["Zn", 4.11, -0.01, 0.05], ["Zn", 0.01, 4.11, -0.05], ["Zn", 0.0, -4.12, -0.05]], "0": [["Se", 2.1, 0.0, -1.17], ["Se", -2.1, 0.0, -1.19], ["Se", 0.0, 1.96, 1.46], ["Se", 0.01, -1.97, 1.46], ["Mg", 2.05, -2.03, -2.73], ["Mg", 2.06, 2.03, -2.73], ["Mg", -2.04, 2.04, -2.75], ["Mg", -2.05, -2.03, -2.75], ["Zn", -0.01, 4.06, 0.14], ["Zn", 0.01, -4.06, 0.13], ["Mg", -2.03, 2.01, 3.02], ["Zn", -4.15, 0.0, 0.17], ["Mg", 2.03, 2.01, 3.02], ["Mg", -2.02, -2.03, 3.02], ["Mg", 2.04, -2.03, 3.02], ["Zn", 4.17, -0.01, 0.17]], "-1": [["Se", -2.03, 0.0, -1.28], ["Se", 2.04, 0.0, -1.27], ["Se", 0.0, -1.97, 1.45], ["Se", 0.0, 1.97, 1.45], ["Mg", 2.06, -2.0, -2.79], ["Mg", -2.05, -2.0, -2.8], ["Mg", 2.05, 2.01, -2.79], ["Mg", -2.04, 2.01, -2.8], ["Zn", 0.01, -4.01, 0.13], ["Zn", -0.01, 4.02, 0.13], ["Zn", -4.06, 0.01, 0.05], ["Zn", 4.08, 0.0, 0.04], ["Mg", -2.01, -2.03, 2.96], ["Mg", -2.02, 2.04, 2.96], ["Mg", 2.02, 2.04, 2.96], ["Mg", 2.02, -2.04, 2.96]]}}}, "notes": {"on all the methods": ["Charges from +4 to −2 were calculated, in a supercell of 48 atoms whose images lie 10.8 Å apart. There, at one mean-value k-point, away from Γ, VASP relaxed 47 defect structures with PBEsol, and then, with r²SCAN+rVV10, the best at each charge that the defect held. A relaxation stops, often at its first step in the second functional, once it is predicted to gain under 4 meV more in the first or 8 meV in the second (16 after its first step), and that gain is counted. One that runs out of steps may have up to 50 meV left. The size correction (after Kumagai and Oba) uses a static permittivity of 7.8 to 8.1 by axis. Of the structures in PBEsol, 12 began from random distortions, at charges of +1, 0 and −1. Where PBEsol left other forms near the best there, the lowest few were relaxed in r²SCAN+rVV10 too. That stage found no clearly lower state that is counted.", "An electron that might trap itself beside it wasn't sought.", "Only the nearest neighbours are listed, so longer bonds may be left out.", "Every value leaves out spin–orbit coupling, which in r²SCAN+rVV10 narrows the host's gap by 0.12 eV (5%).", "The host was relaxed with its symmetry kept. On a coarser k-mesh that both codes took, VASP's gap with the supercell's PAW files differs from our DFT code's in HSE06 by −0.015 eV (−0.5%), and in DD-RSH-CAM by −0.023 eV (−0.6%).", "DD-RSH-CAM's share of exact exchange comes from the electronic permittivity in r²SCAN, and wasn't made self-consistent. Fitted to the screening in the random-phase approximation on r²SCAN's bands, its inverse range is 1.19 Å⁻¹.", "The search can still miss a lower structure. In 91 settled defects of a random sample, twelve further random starting structures at each charge that they held lowered the least energy at some Fermi level by over 0.1 eV in 11, in r²SCAN's first supercell. The median of those falls was 0.4 eV (17% of the gap), and the largest 1.9 eV. Counting unstable charges too, 27 of 424 states fell by over 0.1 eV. This record's values include no such further random structures.", "To scale any error here, 0.1 eV is 3.4% of this crystal's gap in HSE06. The tests and other runs of ours that the methods' notes cite mostly used earlier builds of the programs."], "on r²SCAN+rVV10": ["Aligned by the mean electrostatic potential, HSE06's valence-band top lies 0.35 eV below r²SCAN+rVV10's, and its conduction-band bottom 0.18 eV above r²SCAN+rVV10's, whose gap is 2.42 eV with the supercell's settings. Unless it is said below, a deep level stays put while those edges move, so its depth changes by that edge's shift.", "With r²SCAN+rVV10, VASP also relaxed the states that are stable or nearly so in a larger supercell, of 96 atoms whose images lie 14.2 Å apart, and corrected them likewise. That changed their energies by +0.02 eV at +1, 0.00 eV at 0 and −0.03 eV at −1. The results include those changes, while the structures and the relaxation that follows a capture are the first cell's. Any other charge takes the change of the nearest one that was repeated. Counting from the valence-band top, the first cell alone gave (+1/0) at 0.44 eV; (0/−1) at 2.33 eV.", "At a charge of 0, with two unpaired electrons and 84% of the atoms' spin on one Ni, it has 4 Se at 2.41 to 2.45 Å, where Zn had 4 Se at 2.46 Å. At a charge of −1, with one unpaired electron and 94% of the atoms' spin on one Ni, it has 4 Se at 2.40 to 2.45 Å, where Zn had 4 Se at 2.46 Å. At a charge of +1, with three unpaired electrons and 63% of the atoms' spin on one Ni, it has 4 Se at 2.37 Å, where Zn had 4 Se at 2.46 Å.", "These energies put the crystal 29 meV per atom above its competing phases of other formulas, which is within the functional's error, so it is taken as level with them, which narrows the chemical potentials' range or fixes them.", "At a charge of −1 the defect can capture a hole from the valence-band top, which frees 2.29 eV. The atoms then move, by 2.0 amu^½ Å in mass-weighted distance, and give 0.23 eV to phonons, so the emission peaks at 2.06 eV. Of that relaxation, 0.13 eV is the correction for the cell's size, mostly for the ions' polarisation beyond it. The motion and its forces are only those within the cell. By the forces that set off that motion, the phonons' mean energy is 32 meV, and so the Huang–Rhys factor is 7.1. That makes the band 0.20 eV wide at half its height in the cold, and 0.27 eV at 300 K. The two states' parabolas cross 4.6 eV up, which is the classical barrier to capture without light. Any error in HSE06's gap passes into these energies. Stiff modes rule the phonons' mean energy, so the Huang–Rhys factor is a lower bound. This isn't the light of a transition within Ni's own d or f shells, which wasn't calculated. In our tests of an earlier version of this method in GaN, emission peaks were 0.15 to 0.9 eV too low, or 4 to 26% of its gap.", "Where Ni has a partly filled d or f shell, its levels are less sure, since r²SCAN misplaces such a shell. At a charge of +2 a state with four unpaired electrons lay lowest in PBEsol, but had some of its charge in a band. So the one that was kept, with no unpaired electrons, may be an excited state, and that charge more stable than it seems.", "No formation energy is given at a charge of +4 or +2, where the spin that lay lowest in PBEsol had some of its charge in a band, so that the one that was kept may be an excited state.", "With the Fermi level less than 0.03 eV below the conduction-band bottom its energy is below zero, so it would form until it had pushed the Fermi level back.", "HSE06 often makes so wide a gap too narrow, by a few tenths of an eV or, in the widest, by over 2 eV, so levels may lie further from one edge or both than is given, and one just inside the true gap may be missed. The edges' error also passes into the formation energies of charged states, and of those with a shallow or localised carrier.", "The chemical potentials rest on energies at 0 K in r²SCAN+rVV10, by our DFT code, of the elements, the host and any competing phases, each relaxed within its symmetry and searched for lower magnetic states in small cells. Those phases were picked from lists of known and predicted crystals by earlier calculations and learned potentials' estimates, so one may have been missed. Unmeasured cells that seem to be only the host with a little of the guest weren't counted.", "The formation energy depends only on the difference between the two chemical potentials, and other pairs may give the same."], "on HSE06": ["Our DFT code then relaxed the perfect cell and eight of the defect's structures in HSE06, on the same lattice but without dispersion forces. The perfect cell's atoms moved by up to 0.01 Å, which gained 0.00 eV, and the defect's structures were given the same moves beforehand. The valence-band top and the gap of 2.94 eV are HSE06's by our DFT code for the crystal's own cell, whose atoms were relaxed likewise, but on a k-mesh and with its symmetry kept. That hardly changed the gap.", "At each structure's end our DFT code searched for a lower electronic state, with the net spin free. The atoms were held in that search, so it can miss a state that is lower only once they have moved. At a charge of +4 it found a state 0.17 eV lower, with a net moment of 0.0 μB, which isn't counted, since a carrier is in a band or a wide orbital there, which gains too much by exchange with itself in so small a cell. At a charge of +2 it found a state 0.47 eV lower, with a net moment of 2.0 μB, which isn't counted, since a carrier is in a band or a wide orbital there, which gains too much by exchange with itself in so small a cell.", "With r²SCAN+rVV10, VASP also relaxed the states that are stable or nearly so in a larger supercell, of 96 atoms whose images lie 14.2 Å apart, and corrected them likewise. That changed their energies by +0.02 eV at +1, 0.00 eV at 0 and −0.03 eV at −1. HSE06 wasn't run in that cell, and its energies at those charges are given the same changes. Any other charge takes the change of the nearest one that was repeated.", "As the Fermi level rises through the gap, the defect's charge goes from 0 to −1. (0/−1) lies 2.24 eV above the valence-band top and 0.70 eV below the conduction-band bottom. No positive state was found to be stable in the gap (though the crossing (+1/0) lies only 0.10 eV inside the valence band).", "Counting from the valence-band top, the study from r²SCAN+rVV10's energies, in the same gap, has (+1/0) at 0.42 eV; (0/−1) at 2.29 eV.", "At a charge of 0, with two unpaired electrons and 82% of the atoms' spin on one Ni, it has 4 Se at 2.43 to 2.45 Å, where Zn had 4 Se at 2.47 Å. At a charge of −1, with one unpaired electron and 94% of the atoms' spin on one Ni, it has 4 Se at 2.43 to 2.47 Å, where Zn had 4 Se at 2.47 Å.", "The defect's own relaxation in HSE06 gained 0.06 eV at +4, 0.05 eV at +2, 0.00 eV at +1, 0.01 eV at 0, 0.02 eV at −1 and 0.01 eV at −2.", "At a charge of −1 the defect can capture a hole from the valence-band top, which frees 2.24 eV. The atoms then move, by 1.9 amu^½ Å in mass-weighted distance, and give 0.25 eV to phonons, so the emission peaks at 1.99 eV. Of that relaxation, 0.13 eV is the correction for the cell's size, mostly for the ions' polarisation beyond it. The motion and its forces are only those within the cell. By the forces that set off that motion, the phonons' mean energy is 33 meV, and so the Huang–Rhys factor is 7.6. That makes the band 0.21 eV wide at half its height in the cold, and 0.28 eV at 300 K. The two states' parabolas cross 4.0 eV up, which is the classical barrier to capture without light. Any error in HSE06's gap passes into these energies. Stiff modes rule the phonons' mean energy, so the Huang–Rhys factor is a lower bound. This isn't the light of a transition within Ni's own d or f shells, which wasn't calculated. This hybrid's light, as it's calculated here, wasn't checked against measurement.", "Where Ni has a partly filled d or f shell, its levels are less sure, since its starting structures and spins come from semilocal functionals, and a hybrid too can misplace such a shell.", "HSE06 often makes so wide a gap too narrow, by a few tenths of an eV or, in the widest, by over 2 eV, so levels may lie further from one edge or both than is given, and one just inside the true gap may be missed."], "on DD-RSH-CAM": ["Our DFT code then relaxed the perfect cell and eight of the defect's structures in DD-RSH-CAM, on the same lattice but without dispersion forces. The perfect cell's atoms moved by up to 0.02 Å, which gained 0.04 eV, and the defect's structures were given the same moves beforehand. The valence-band top and the gap of 3.75 eV are DD-RSH-CAM's by our DFT code for the crystal's own cell, whose atoms were relaxed likewise, but on a k-mesh and with its symmetry kept. That widened the gap by 0.01 eV. DD-RSH-CAM's share of exact exchange falls from 100% at short range to 19% at long range, which is the inverse of the crystal's electronic permittivity, and is half way between at 0.4 Å.", "At each structure's end our DFT code searched for a lower electronic state, with the net spin free. The atoms were held in that search, so it can miss a state that is lower only once they have moved. At a charge of +2 it found a state 2.27 eV lower, with a net moment of 0.0 μB, which isn't counted, since a carrier is in a band or a wide orbital there, which gains too much by exchange with itself in so small a cell. At a charge of −2 it found a state 1.54 eV lower, with a net moment of 0.0 μB, which isn't counted, since a carrier is in a band or a wide orbital there, which gains too much by exchange with itself in so small a cell.", "With r²SCAN+rVV10, VASP also relaxed the states that are stable or nearly so in a larger supercell, of 96 atoms whose images lie 14.2 Å apart, and corrected them likewise. That changed their energies by +0.02 eV at +1, 0.00 eV at 0 and −0.03 eV at −1. DD-RSH-CAM wasn't run in that cell, and its energies at those charges are given the same changes. Any other charge takes the change of the nearest one that was repeated.", "The defect is neutral at every Fermi level, with no level found in the gap. No positive state was found to be stable in the gap (though the crossing (+1/0) lies only 0.04 eV inside the valence band). No negative state was found to be stable in the gap (though the crossing (0/−1) lies only 0.12 eV inside the conduction band).", "Counting from the valence-band top, the study from r²SCAN+rVV10's energies, in HSE06's gap of 2.9 eV, has (+1/0) at 0.42 eV; (0/−1) at 2.29 eV. That puts (+1/0) 2.52 eV and (0/−1) 0.65 eV below HSE06's conduction-band bottom.", "At a charge of 0, with two unpaired electrons and 95% of the atoms' spin on one Ni, it has 4 Se at 2.49 Å, where Zn had 4 Se at 2.47 Å.", "In DD-RSH-CAM some of the charge is in a band at a charge of +4, so that state is left out.", "The defect's own relaxation in DD-RSH-CAM gained 0.22 eV at +2, 0.19 eV at +1, 0.05 eV at 0, 0.03 eV at −1 and 0.01 eV at −2.", "Where Ni has a partly filled d or f shell, its levels are less sure, since its starting structures and spins come from semilocal functionals, and a hybrid too can misplace such a shell."]}, "run_times": ["HSE06 single point, with a search for lower states, in our DFT code, 2 runs (48 atoms): 156 to 1,320 s each on 8 vCPUs (AMD EPYC, Intel Xeon).", "HSE06 relaxation, with a search for lower states, in our DFT code, 9 runs (48 atoms): 118 to 1,376 s each on 8 vCPUs (AMD EPYC, Intel Xeon).", "HSE06 band edges of the host in our DFT code, 2 runs (4 atoms): 14 to 16 s each on 16 vCPUs (Intel Xeon).", "HSE06 relaxation of the host's own cell in our DFT code (4 atoms): 27 s on 8 vCPUs (Intel Xeon).", "DD-RSH-CAM single point, with a search for lower states, in our DFT code (48 atoms): 290 s on 8 vCPUs (AMD EPYC).", "DD-RSH-CAM relaxation, with a search for lower states, in our DFT code, 9 runs (48 atoms): 184 to 6,738 s each on 8 vCPUs (AMD EPYC, Intel Xeon).", "DD-RSH-CAM band edges of the host in our DFT code, 2 runs (4 atoms): 7 to 30 s each on 16 vCPUs (AMD EPYC, Intel Xeon).", "DD-RSH-CAM relaxation of the host's own cell in our DFT code (4 atoms): 16 s on 8 vCPUs (Intel Xeon).", "HSE06 single point of a reference in our DFT code, 2 runs (1 to 2 atoms): 20 to 94 s each on 8 vCPUs (AMD EPYC).", "r²SCAN+rVV10 single point, with a search for lower states, in our DFT code, 4 runs (48 atoms): 64 to 229 s each on 8 vCPUs (AMD EPYC, Intel Xeon).", "r²SCAN+rVV10 single point of a reference in our DFT code, 2 runs (1 to 2 atoms): 5 to 7 s each on 8 vCPUs (AMD EPYC, Intel Xeon)."]}